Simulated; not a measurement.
{"fragment": "H", "formula": "H", "covered_by": "acac*, 3 in the cell, or 1.9 a nm²", "abbreviations": {"acac": "acetylacetonate, C5H7O2"}, "face": "NiSi(111)", "about": "Part of a network of reactions for the thermal atomic layer deposition of NiSi on itself. The slab was cut from the crystal at rev-vdW-DF2's lattice (a = 5.156, b = 3.364, c = 5.600 Å), and is 8.2 Å thick, with its lowest 57% of atoms held and Ni and Si outermost. In rev-vdW-DF2 it had the lowest surface energy, by only 1 to 3%, of 39 endings of 9 low-index faces that aren't polar, each in its smallest cell, at chemical potentials midway between those of the film's equilibria with its two neighbouring solids. In rev-vdW-DF2's tests of this slab with Cl, CO and an adatom, a finer k-mesh than the energies' moved an energy of adsorption by up to 0.01 eV (0.8%), a wider cell (where the site was the same) by 0.009 eV (0.7%), and more held layers by 0.03 eV (2.3%), where the percentages are of those energies' mean size.", "method": "Plane-wave PAW DFT in our DFT code. rev-vdW-DF2 made the structures and vibrations, from starts that learned potentials proposed, and r²SCAN+rVV10, optB88-vdW and RPBE are single points on those structures. optB88-vdW is close kin to rev-vdW-DF2, so their agreement shows little. RPBE has no dispersion, so it binds large fragments too weakly, to the slab and to each other. A star marks what is adsorbed. Energies are electronic, with no zero-point energy unless they say so. PET-MAD ran with D3 dispersion. The slab is Ni56Si64, with its lowest 68 atoms held, in a cell of 1.54 nm² by 25 Å, with a dipole correction. Its k-mesh is 2×2 shifted for structures and 3×3 shifted for energies, which are extrapolated from a Gaussian smearing of 0.2 eV. Each energy had a search for lower electronic states. rev-vdW-DF2's also tested for a magnet, and the other methods have spin only where it found one. In a bond or a structure the slab's atoms are marked (s) and the layer's (l), and z is from the slab's highest atom under the layer alone. Atoms count as bonded within 1.22 times the sum of their covalent radii plus 0.1 Å, and hollows of different stacking aren't told apart. Wavenumbers are with the slab held still, so by the reduced mass the stretch of a bond to one of its atoms is too low, by up to about half where that atom is much the lighter. The layer is held still too, so the stretch of a heavy atom's bond to one of its light atoms can be several times too low. The layer's copies are spectators, and whatever the equation names is added to them. Every structure has that same count, which stay whole on the slab but are arranged anew, and its energy is taken against the layer alone, as its own search arranged it, which needn't be the lowest way. What is added can squeeze the spectators into the rest of a small cell, which can cost more than on a wide face at this coverage. Only a metal atom that is added, bare or in a complex, may bond to spectators, and not if one of its ligands is their like. Any other bond to one counts as another species, and so as another step. Whether such a layer would form, or last at a process's temperature, isn't tested here.", "the_layer_alone_in_rev-vdW-DF2": {"copies_by_their_bonds": {"C to 1 Ni; C to 1 Si; O to 1 Si (×2)": 2, "C to 1 Si (×2); O to 1 Ni; O to 1 Si": 1}}, "known_errors": ["Against 9 binding energies of H, O and small molecules on Ru, Rh and Ir, derived from measurements, the mean absolute error was 0.33 eV (29% of the mean size) in rev-vdW-DF2, 0.49 (43%) in r²SCAN+rVV10, 0.33 (29%) in optB88-vdW and 0.29 (25%) in RPBE. In rev-vdW-DF2, all of them were too strong. RPBE's error is mostly that of NH₃ and two alkanes, which it binds too weakly or not at all. In rev-vdW-DF2, 7 differences between them of over 0.2 eV (0.61 on average) were 25% off, and 100% had the right sign. So rev-vdW-DF2 missed our pass mark (0.2 eV and 25%, with differences under 50% off and 85% right in sign). Trends between faces are barely tested. No measured case had a halogen, a precursor or a large ligand, or was on Mo or a compound.", "That check is of clean faces. Among spectators only two values were checked, water's binding among O on Ru and CO's barrier to burning among O on Rh (with 0.44 of a layer, against the measured 0.5), and the mean absolute error was 0.18 eV (20% of the mean size) in rev-vdW-DF2, 0.33 (37%) in r²SCAN+rVV10, 0.18 (21%) in optB88-vdW and 0.27 (30%) in RPBE. These are too few for a pass.", "A lower arrangement may exist. A fragment that is no step's reactant has seldom had such a start.", "Of 161 random states and tops on covered faces, a search twice as long from another seed found one lower by over 0.1 eV for 29 (18%), by 1.12 eV at most, and only a higher one for 25. It found one for 1 of the 2 that had none.", "In 14 random cases with no spin in the narrower cells, VASP's r²SCAN+rVV10 gave the saddles' heights over their two ends within 0.008 eV of this program's on average (1.0% of their mean size), and 0.04 eV at worst."], "search": "The learned potential PET-MAD relaxed 64 starts, and then 32 changes to the lowest. Some were set aside, as it bonded to a spectator (3 starts); a spectator broke up (3 starts). Another learned potential relaxed the lowest again. DFT relaxed 2 of the proposed structures.", "reaction": "0.5 H2(g) → H*", "its_energy_eV": {"covered": {"rev-vdW-DF2": -0.58, "r²SCAN+rVV10": -0.71, "optB88-vdW": -0.59, "RPBE": -0.5, "range": "0.21 eV, 35% of their mean size (0.13 eV without RPBE)", "signs": "agree"}, "clean": {"rev-vdW-DF2": -0.61, "r²SCAN+rVV10": -0.74, "optB88-vdW": -0.61, "RPBE": -0.53}}, "rise_from_the_clean_face_eV": {"rev-vdW-DF2": 0.03, "r²SCAN+rVV10": 0.04, "optB88-vdW": 0.03, "RPBE": 0.03, "range": "0.01 eV, of values near zero (0.01 eV without RPBE)", "signs": "too near zero to tell"}, "in_rev-vdW-DF2": {"bonded": "H to 1 Si", "bonded_on_the_clean_face": "H to 1 Si", "bonds_to_the_slab_Å": {"H1–Si(s)": [1.51]}, "bader_charge_e": -0.64, "work_function_eV": {"the_layer_alone": 3.85, "with_it": 3.85}, "wavenumbers_cm-1": "533 580 2006", "to_the_nearest_spectators_Å": ["H1–H(l) 2.33", "H1–H(l) 3.60", "H1–H(l) 3.78"], "structure_Å": "H1 0.00 0.00 1.47; Si(s) 0.27 -0.34 0.03; H(l) 1.39 1.49 2.61; H(l) 2.20 -2.78 2.12; H(l) -0.11 -3.61 2.60"}, "notes": ["Some of the clean face's values are from a cell of another width."], "run_times": ["a search for a fragment's layers with the learned potential PET-MAD (190 atoms): 1,984 s on 16 vCPUs (AMD EPYC).", "anneals by molecular dynamics, and relaxations with a learned potential, and not DFT (162 atoms): 159 s on one shared H100.", "relaxations with a learned potential, and not DFT, 2 runs (162 to 163 atoms): 2 s each on one shared H100.", "rev-vdW-DF2 relaxation of a slab in our DFT code, 7 runs (162 to 163 atoms): 160 to 664 s each on 16 vCPUs (AMD EPYC, Intel Xeon).", "rev-vdW-DF2 single point on a slab in our DFT code, with a search for lower electronic states, 4 runs (162 to 163 atoms): 59 to 921 s each on 16 vCPUs (AMD EPYC).", "a search for a fragment's poses with the learned potential PET-MAD (121 atoms): 70 s on 16 vCPUs (AMD EPYC).", "a search for a fragment's poses among spectators with the learned potential PET-MAD (163 atoms): 821 s on 16 vCPUs (Intel Xeon).", "r²SCAN+rVV10 single point on a slab in our DFT code, with a search for lower electronic states, 2 runs (162 to 163 atoms): 350 to 389 s each on 16 vCPUs (AMD EPYC, Intel Xeon).", "optB88-vdW single point on a slab in our DFT code, with a search for lower electronic states, 2 runs (162 to 163 atoms): 77 to 209 s each on 16 vCPUs (AMD EPYC, Intel Xeon).", "RPBE single point on a slab in our DFT code, with a search for lower electronic states, 2 runs (162 to 163 atoms): 61 to 78 s each on 16 vCPUs (AMD EPYC, Intel Xeon).", "rev-vdW-DF2 force constants of an adsorbate by finite differences in our DFT code (163 atoms): 187 s on 16 vCPUs (AMD EPYC)."]}